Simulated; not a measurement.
{"molecule": "Rh(PF3)3", "what": "The cross section and rate for the ionisation of tris(trifluorophosphine)rhodium by electrons, with its polarisability, in the gas", "formula": "F9P3Rh", "ligands": {"PF3": "trifluorophosphine"}, "about": "Each species is calculated as one molecule in vacuum, in its lowest form found. Molecules are chosen to fill series, and some have never been made.", "series": ["The ions of M(PF3)3, in the gas", "The ions of Rh(PF3)ₙ, in the gas"], "method": {"structure": "The lowest form found of the neutral, a doublet, from starts that the learned potential OrbMol-v2 proposed. It was relaxed in ωB97X-D3(BJ), in PySCF.", "cross_section": "The binary-encounter-Bethe (BEB) model of Kim and Rudd (Phys. Rev. A 50, 3954), a formula with no fitted constant, on the binding and kinetic energies of Hartree–Fock orbitals from PySCF 2.15.1. Those are in def2-TZVP. The level with the largest share (94%) of the orbital that ωB97X-D3(BJ)'s ion lacks is moved to ωB97M-V's vertical ionisation energy, as is any that lies above that, and the others keep Hartree–Fock's energies, which are often too deep. The rates depend strongly on those levels, so they're rougher than the peak. It's the total over all the ions that a collision gives, but leaves out excitation followed by autoionisation. Orbitals of like energies are listed together. Atoms beyond Ne have that basis uncontracted, and SBKJC core potentials, after Huo and Kim (Chem. Phys. Lett. 319, 576). Ionisation from those cores is left out.", "on_G₀W₀'s_levels": "The same sum, on ωB97X-D3(BJ)'s orbitals in that basis, with their binding energies from PySCF's G₀W₀ (density-fitted, by analytic continuation), and with no level moved. Each estimates a band of the photoelectron spectrum, without spin–orbit coupling, though beyond about 20 eV a real band often breaks up into satellites. Levels that DFT puts deeper than 40 eV only keep DFT's energies, and are marked so. A level's make-up is Löwdin's, in the free atoms' orbitals. Each spin has levels of its own, which only roughly stand for the ion's multiplets.", "dipole_and_polarisability": "ωB97M-V without its VV10 term, in PySCF, with all electrons in x2c-TZVPPall and diffuse functions. The polarisability is the electronic part alone, from the dipole in small static fields."}, "checks_against_measurements": ["On 1 measured peak cross section of a transition metal's compound, BEB on Hartree–Fock's levels is off by 0.30 Å² (2.0%), but that is too few to judge. BEB on G₀W₀'s levels is off by 9.7%.", "The rates, and the cross sections away from the peak, aren't checked.", "On 23 measured first photoelectron bands of transition metals' compounds (mostly closed shells), G₀W₀ is off by a mean of 0.25 eV (2.6%) and at most 0.7 eV, which passes the limit of 5% that was set beforehand. Their deeper levels aren't checked.", "On 16 measured polarisabilities (of hydrides, halides, three metallocenes and OsO4), ωB97M-V is off by a mean of 0.31 Å³ (3.6%), which passes the limit of 6% that was set beforehand, as do its trends. It had no case like this one, so this counts as unchecked."], "vertical_ionisation_energy_eV": {"ωB97M-V": 8.29, "PBE0-D3(BJ)": 8.32, "r²SCAN-D4": 8.23, "B2GP-PLYP-D3(BJ)": 8.46}, "Hartree–Fock_orbitals_[binding_eV,kinetic_eV,electrons]": [[9.2, 51.2, 1, "moved to the ionisation energy"], [10.1, 57.6, 1], [10.5, 59.6, 2], [11.3, 65.7, 1], [11.8, 68.4, 1], [12.4, 67.5, 2], [12.8, 65.7, 1], [14.8, 52.0, 3], [16.2, 52.5, 2], [16.4, 56.7, 1], [18.6, 90.5, 9], [18.9, 88.2, 9], [20.1, 81.7, 12], [21.4, 68.9, 5], [21.7, 65.5, 1], [22.0, 74.6, 12], [25.5, 62.8, 6], [45.0, 104.7, 12], [46.4, 92.6, 6], [63.8, 64.6, 3], [65.2, 64.6, 2], [66.2, 64.6, 1], [102.0, 43.1, 2], [717.1, 1013.4, 18]], "BEB_cross_section_Å²": {"10 eV": 0.13, "12 eV": 0.504, "15 eV": 1.43, "20 eV": 3.37, "30 eV": 8.98, "50 eV": 15.4, "70 eV": 18.1, "100 eV": 19.4, "200 eV": 17.7, "500 eV": 11.6, "1000 eV": 7.38}, "its_peak": {"eV": 110, "Å²": 19.4}, "BEB_rate_coefficient_for_Maxwellian_electrons_m³_per_s": {"kT = 2 eV": {"value": 2.8e-16, "with_the_methods'_highest_and_lowest_ionisation_energies": [2.7e-16, 2.9e-16]}, "kT = 3 eV": {"value": 2.1e-15, "with_the_methods'_highest_and_lowest_ionisation_energies": [2.1e-15, 2.2e-15]}, "kT = 5 eV": {"value": 1.5e-14, "with_the_methods'_highest_and_lowest_ionisation_energies": [1.4e-14, 1.5e-14]}, "kT = 10 eV": {"value": 9.1e-14, "with_the_methods'_highest_and_lowest_ionisation_energies": [9e-14, 9.1e-14]}}, "on_G₀W₀'s_levels": {"G₀W₀_levels_[binding_eV,kinetic_eV,electrons,make-up]": [[8.2, 55.7, 1, "35% Rh 4d, 22% P 3s"], [9.1, 61.9, 2, "68% Rh 4d"], [9.4, 63.1, 2, "68% Rh 4d"], [9.9, 68.5, 1, "90% Rh 4d"], [10.2, 68.8, 1, "91% Rh 4d"], [10.7, 66.4, 1, "84% Rh 4d"], [10.9, 66.4, 1, "83% Rh 4d"], [13.0, 59.8, 1, "32% F 2p, 31% Rh 4d"], [13.2, 60.5, 1, "33% Rh 4d, 32% F 2p"], [13.6, 59.4, 1, "36% F 2p, 27% Rh 4d"], [14.3, 62.0, 3, "44% F 2p, 25% Rh 4d"], [16.0, 93.1, 6, "100% F 2p"], [16.3, 89.6, 9, "97% F 2p"], [16.6, 87.1, 3, "95% F 2p"], [17.5, 81.8, 12, "98% F 2p"], [18.6, 64.4, 4, "74% F 2p"], [19.1, 62.7, 2, "72% F 2p"], [19.5, 74.8, 12, "82% F 2p"], [22.7, 62.6, 6, "56% F 2p, 25% P 3s"], [38.4, 105.4, 12, "88% F 2s"], [39.9, 90.1, 6, "75% F 2s"], [56.9, 65.1, 5, "99% Rh 4p", "DFT's"], [57.8, 65.0, 1, "99% Rh 4p", "DFT's"], [90.4, 43.8, 2, "97% Rh 4s", "DFT's"], [675.2, 1012.8, 18, "100% F 1s", "DFT's"]], "BEB_cross_section_Å²": {"10 eV": 0.298, "12 eV": 1.1, "15 eV": 2.44, "20 eV": 5.7, "30 eV": 12.8, "50 eV": 20.0, "70 eV": 22.9, "100 eV": 23.9, "200 eV": 21.3, "500 eV": 13.7, "1000 eV": 8.67}, "its_peak": {"eV": 102, "Å²": 23.9}, "BEB_rate_coefficient_for_Maxwellian_electrons_m³_per_s": {"kT = 2 eV": 5.3e-16, "kT = 3 eV": 3.7e-15, "kT = 5 eV": 2.3e-14, "kT = 10 eV": 1.3e-13}, "agreement": "Its first level, at 8.20 eV, is 1% below ωB97M-V's vertical ionisation energy. Its peak is 23% above that on Hartree–Fock's levels, and its rate at kT = 3 eV is 75% above theirs."}, "in_ωB97M-V": {"dipole_moment_D": 1.36, "mean_polarisability_Å³": 16.3}, "atoms_in_ωB97X-D3(BJ)_Å": "Rh 0.000 0.000 0.000; F -1.841 2.603 0.598; P -1.836 1.042 0.500; F -2.522 0.729 1.871; F -3.095 0.892 -0.417; F 1.020 2.976 -0.502; P 1.409 1.685 0.285; F 2.899 1.574 -0.185; F 1.678 2.358 1.675; F 0.251 -1.850 -2.721; P -0.750 -1.180 -1.719; F -1.743 -2.385 -1.576; F -1.573 -0.347 -2.752", "run_times": ["ωB97X-D3(BJ) relaxations of a neutral species, with its vibrations, and its single points in four functionals and with spin–orbit coupling, and its ions at that structure, its Hartree–Fock orbitals and its dipole in small fields, in PySCF (13 atoms): 2,824 s on 16 vCPUs (Intel Xeon).", "ωB97X-D3(BJ) single points of a neutral and its cation, with the neutral's Hartree–Fock orbitals and G0W0 levels, in PySCF (13 atoms): 1,732 s on 16 vCPUs (AMD EPYC)."]}